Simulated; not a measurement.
{"formula": "SbSeI", "space_group": "Pnma", "property": "an insulator's gap by self-consistent GW, the same whatever the starting functional", "method": {"name": "QSGW, starting from the crystal as relaxed in r²SCAN+rVV10", "program": "VASP 6.6.1; our DFT code", "as_run": ["QSGW, by VASP on top of our DFT code's G₀W₀, on the structure that r²SCAN+rVV10 relaxed in our DFT code, without spin–orbit coupling or phonons. Starting from HSE06, the levels and orbitals are iterated in both G and the screening."], "by_quantity": ["band gap, least direct gap: QSGW"], "in_general": "Quasiparticle self-consistent GW iterates the levels and orbitals until they reproduce themselves, so it doesn't depend on the starting functional. Its screening lacks the attraction between electrons and holes and is too weak, so its gaps were 0.55 eV wider than measured ones on average over 154 crystals (Großmann and colleagues, 2025). Spin–orbit coupling and phonons, which both narrow gaps, are left out. Our DFT code calculates the first step and VASP the further cycles. Our own scripts extrapolate the first step in plane waves and k-points, add the cycles' change, corrected for their coarse mesh, and interpolate onto denser bands."}, "notes": ["QSGW, by VASP on top of our DFT code's G₀W₀, on the structure that r²SCAN+rVV10 relaxed in our DFT code, without spin–orbit coupling or phonons. Starting from HSE06, the levels and orbitals are iterated in both G and the screening.", "Spin–orbit coupling on I and Sb can narrow the gap by tenths of an eV or more where their p or d states form a band edge, above all a degenerate one."], "structure": {"cell": {"a": 8.835, "b": 4.141, "c": 10.497}, "sites": [["Sb", "4c", 0.1154, 0.25, 0.1293], ["Se", "4c", 0.3357, 0.25, 0.4537], ["I", "4c", 0.015, 0.25, 0.6741]], "relaxed_in": "r²SCAN+rVV10", "starting_structure": "a measured one from the Crystallography Open Database"}, "values": {"band_gap_by_QSGW_in_eV": 2.41, "least_direct_gap_by_QSGW_in_eV": 2.45}, "notes_on_the_results": {"notes": ["Band gap by QSGW: 2.41 eV, indirect, from a point near k = (0, 0, 0.43) to the zone-boundary point k = (0.5, 0, 0.5). The least direct gap is 2.45 eV, at a point near k = (0.27, 0, 0.36). Other k-points, in another valley or along a flat band, lie so near an edge in energy that whether the gap is direct is too close to tell. Here k is in the reciprocal axes of the conventional cell.", "Between the two edge states HSE06 gives a gap of 2.00 eV, one step of GW from it gives 2.29 and QSGW gives 2.41."], "on_the_method": {"caveats": ["The numerical error is about ±0.15 eV, its largest part from interpolating between the mesh's k-points."], "uncertainty_of_the_calculation": {"band gap": "0.15 eV"}}}, "run_times": {"this_calculation": ["Our DFT code, G₀W₀@HSE06 quasiparticle energies with their ground state, 2 runs (12 atoms, 968 bands, 100 eV screening cutoff): 9.3 min (8 k-points) and 24 min (20 k-points) on 16 vCPUs (AMD EPYC).", "Our DFT code, G₀W₀@r²SCAN quasiparticle energies with their ground state, 2 runs (12 atoms, 2 k-points): 2.8 min (968 bands, 100 eV screening cutoff) and 4.8 min (1,046 bands, 105 eV screening cutoff) on 4 vCPUs (Intel Xeon).", "Our DFT code, G₀W₀@r²SCAN quasiparticle energies with their ground state, 2 runs (12 atoms, 2 k-points): 2.6 min (1,956 bands, 165 eV screening cutoff) and 14 min (3,764 bands, 260 eV screening cutoff) on 16 vCPUs.", "Our DFT code, r²SCAN+rVV10 single point with band energies, 2 runs (12 atoms, 36 k-points): 14 s (bands at 2 k-points) and 35 s (bands at 9 k-points) on 4 vCPUs."]}}